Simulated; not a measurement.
{"formula": "Mg2CdZn2Te5", "space_group": "I-4m2", "property": "electric field gradients and quadrupole couplings", "method": {"name": "r²SCAN+rVV10", "program": "dft", "known_error": "In our tests on 74 crystals, 83 quadrupole couplings of various elements lay typically 10% from the measured ones, and within 25% four times in five, though small ones can be far off."}, "notes": ["The gradients are for atoms at rest. Vzz is the tensor's principal value of largest size. A coupling is the size of eQVzz/h, for the isotope's tabulated quadrupole moment Q (Stone, IAEA, INDC(NDS)-0833, 2021). A site's number counts its element's sites in the structure's order.", "Spin–orbit coupling is left out, which can move the gradients at and beside Te. In our tests it moved some heavy elements' by next to nothing, and Bi's in Bi₂Se₃ by over half.", "The remaining notes are on the crystal's structure and ground state.", "The gap in r²SCAN+rVV10 is typically 20 to 30% too narrow, by our tests.", "With spin–orbit coupling a gap in r²SCAN+rVV10 is usually too narrow, so it needn't be nearer the real one than the gap without."], "caution": "Some of these results are doubtful; see the notes after them.", "structure": {"cell": {"a": 4.445, "c": 31.855}, "sites": [["Mg", "4e", 0, 0, 0.1979], ["Cd", "2a", 0, 0, 0], ["Zn", "4e", 0, 0, 0.4005], ["Te", "2c", 0, 0.5, 0.25], ["Te", "4f", 0, 0.5, 0.0538], ["Te", "4f", 0, 0.5, 0.6457]], "relaxed_in": "r²SCAN+rVV10", "starting_structure": "a calculated one, made by putting other elements into a structure from the Materials Project or the Crystallography Open Database and relaxing it with the learned potential PET-OMat"}, "values": {"sites": {"Mg": {"Vzz_1e21_V_per_m2": -0.27, "asymmetry": 0.6, "isotope": "25Mg", "quadrupole_coupling_size_MHz": 1.28, "highest_NQR_line_MHz": 0.361}, "Cd": {"Vzz_1e21_V_per_m2": -2.33, "asymmetry": 0.0}, "Zn": {"Vzz_1e21_V_per_m2": 0.92, "asymmetry": 0.24, "Vzz_axis": "along c", "isotope": "67Zn", "quadrupole_coupling_size_MHz": 2.71, "highest_NQR_line_MHz": 0.805}, "Te1": {"Vzz_1e21_V_per_m2": 3.3, "asymmetry": 0.0}, "Te2": {"Vzz_1e21_V_per_m2": -4.93, "asymmetry": 0.72}, "Te3": {"Vzz_1e21_V_per_m2": 13.2, "asymmetry": 0.94}}}, "ground_state": {"method": "r²SCAN+rVV10", "program": "dft", "energy_above_hull_meV_per_atom": 15, "magnetic_order": "none"}, "notes_on_the_results": {"notes": ["Where the asymmetry is near 1, Vzz's sign and axis say little."]}, "run_times": {"this_property": ["r²SCAN+rVV10 single point with electric field gradients (10 atoms, 144 k-points): 25 s on 4 vCPUs (AMD EPYC)."]}}